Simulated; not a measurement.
{"formula": "YRh2Sn", "space_group": "P4/mmm", "property": "optical response and colour of a metal", "method": {"name": "r²SCAN", "program": "dft", "known_error": "In our tests on 21 metals, its reflectance near 633 nm missed the measured one by 4 percentage points in the median, but by 19 to 28 in copper, TiN and AuAl₂, and in an earlier test by 38 in VN."}, "notes": ["The spectrum is that of independent particles, without local fields or spin–orbit coupling. The free electrons' damping isn't calculated, but taken as 0.1 eV. The transitions between bands are smeared by 0.1 eV, and their lifetimes, which would smooth peaks and dips, are left out.", "A reflectance is a flat surface's at normal incidence, and the colour is that of its mirror reflection in daylight. They and ε are means over polarisations. The film is free-standing and has that mean ε, and the sunlight is AM1.5G. The sphere is far smaller than the wavelength, and a value for a range is a mean over photon energy. The dip is the lowest clear local minimum from 390 to 750 nm, and its place is only rough.", "The lowest plasmon is taken as the first energy at which ε₁ rises through zero with an ε₂ under 2, or under 5 if that zero is sharp. The strongest peak of energy loss can lie far higher. Over 8 eV ε₁ often grazes zero, so the plasmon can be many eV wide, and another zero could have counted. Its energy hasn't been tested against measurement."], "caution": "The crystal's structure or ground state is in some doubt; see the notes after the results.", "values": {"unscreened_plasma_energy_of_free_electrons_eV": 3.96, "least_unscreened_plasma_energy_over_polarisations_eV": 2.88, "polarisation_of_plasmon_and_onset": "along c", "lowest_plasmon_eV": 15.11, "interband_onset_eV": null, "reflectance_percent": {"450 nm": 42, "550 nm": 56, "633 nm": 55, "650 nm": 54}, "permittivity_at_633_nm": {"ε1": 4.5, "ε2": 26}, "dip_in_reflectance": {"wavelength_nm": 400, "reflectance_percent": 34}, "interband_ε2": {"0.5 eV": 34, "0.75 eV": 31, "1 eV": 23, "1.25 eV": 21, "1.5 eV": 22, "2 eV": 27, "3 eV": 8.4, "5 eV": 10}, "colour_CIELAB": {"L*": 79, "a*": -2, "b*": 14, "C*": 14}, "sunlight_absorbed_by_an_opaque_piece_percent": 46, "daylight_through_a_10_nm_film_percent": 24, "width_of_hyperbolic_range_eV": 0.0, "absorption_of_a_small_sphere_in_water_um2_per_um3": {"400 to 700 nm": 17, "700 to 1350 nm": 5.2}, "mean_interband_ε2_from_800_to_2500_nm": 25}, "structure": {"cell": {"a": 4.475, "c": 3.614}, "sites": [["Y", "1a", 0, 0, 0], ["Rh", "2e", 0, 0.5, 0.5], ["Sn", "1c", 0.5, 0.5, 0]], "relaxed_in": "r²SCAN", "starting_structure": "a calculated one from the Open Quantum Materials Database"}, "ground_state": {"method": "r²SCAN", "program": "dft", "energy_above_hull_meV_per_atom": 42, "magnetic_order": "none"}, "notes_on_the_results": {"notes": ["The free electrons' plasma energy is 3.96 eV (2.9 across c and 5.5 along c). The plasmon is given for light polarised along c, where the crystal conducts best. That polarisation's ε₁ first rises through zero at 1.78 eV, but with an ε₂ of 17 that is too damped to count as a plasmon. The lowest zero that is sharp, or has little loss, is the plasmon at 15.11 eV.", "Up to 8 eV, the mean ε₂ of the transitions between bands has local peaks of 16 at 4.4 eV and 7.4 at 7.5 eV. For light polarised along c, the ε₂ of the transitions between bands is already over 1 at 0.3 eV, the lowest energy that is looked at, so no onset is given. A clear window, in which it stays under 1 just above the plasmon, is looked for only where the plasmon lies under 5 eV.", "At 633 nm, depending on the polarisation, it reflects 57% across c and 52% along c, a contrast of 5 points.", "Between 0.5 and 5 eV, a small sphere of it in water absorbs with its most prominent peak at 2.92 eV, where its cross-section for each volume is 26 μm² per μm³ and ε is −0.06 + 9.1i for the polarisation that absorbs most. By 5 eV that cross-section has risen further, to 51. The sphere's plasmon needs ε₁ near −3.5 and a small ε₂.", "From 0.58 eV to 1.78 eV, ε₁ is negative for one polarisation and positive for another, and that is the widest of several such stretches. But to count as hyperbolic it has to be larger in size than ε₂ in both, and no such range is 0.05 eV wide. Within that stretch it comes nearest at 1.20 eV, where ε is 12 + 23i across c and −9.9 + 19i along c.", "The remaining notes are on the crystal's structure and ground state.", "The crystal lies 42 meV per atom above another structure of this formula, one from OQMD in space group I4/mmm."]}, "run_times": {"this_property": ["r²SCAN single point with independent-particle optics (4 atoms, 784 k-points, 392-point k-mesh for the optics, 68 bands, k·p interpolation between the k-points): 43 s on 4 vCPUs (Intel Xeon)."]}}